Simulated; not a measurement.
{"film": "Ru", "face": "Ru(10-11)", "precursor": "Ru(acac)2(CO)2", "co_reactants": ["H2O"], "abbreviations": {"Hacac": "acetylacetone (enol), C5H8O2", "acac": "acetylacetonate, C5H7O2"}, "about": "A calculated cycle of thermal atomic layer deposition (ALD), in growth on one face of the film itself, so it says nothing of nucleation on another material. Its values are calculated, and use a measurement only where they say so. The precursor and the process may never have been tried, and volatility wasn't calculated. * marks an adsorbed species, (g) a gas and (s) a solid. Formulas show which atoms are joined, and no multiple bonds.", "caveat": "In rev-vdW-DF2's tests of this slab with Cl, CO and an adatom, a finer k-mesh than the energies' moved an energy of adsorption by up to 0.02 eV (1.0%), a wider cell (where the site was the same) by 0.008 eV (0.4%), and more held layers by 0.09 eV (4.8%), where the percentages are of those energies' mean size.", "series": ["Thermal ALD on Ru(10-11) with H2O, in which the metal's precursor changes", "Thermal ALD on Ru(10-11) from Ru(acac)2(CO)2, in which the co-reactant changes", "Thermal ALD from Ru(acac)2(CO)2 and H2O, in which the film or its face changes"], "conditions": "Ru(acac)2(CO)2 at 10 Pa for 2 s, then H2O at 100 Pa for 10 s, each followed by 5 s in vacuum.", "method": {"slab": "The slab was cut from the crystal at rev-vdW-DF2's lattice (a = 2.711, c = 4.276 Å), and is 6.5 Å thick, with its lowest 50% of atoms held. In rev-vdW-DF2 its surface energy is 10% above that of the lowest face that was tried, (0001).", "dft": "Plane-wave PAW DFT in our DFT code. Each adsorbed fragment and each step was calculated alone on a slab about 11 to 14 Å wide. Learned potentials proposed poses and paths, and rev-vdW-DF2 gave the structures and the adsorbates' harmonic vibrations. r²SCAN+rVV10, optB88-vdW and RPBE are single points on those. optB88-vdW is close kin to rev-vdW-DF2, so their agreement shows little. RPBE has no dispersion, and can leave a molecule unbound on those structures, which acts as a false barrier to its landing, so its kinetics means little for bulky precursors.", "network": "The steps were listed by rule: the loss of each ligand, the scissions of small fragments, chosen transfers of H and of ligands, and the ways to volatile products. A step outside that list may be faster. A metal complex or silane that any of our cycles doses is taken only in the pose in which it lands, even where a step makes it on the face. Some have a form that is lower by 0.2 to about 2 eV, so such a step can be far too slow. A larger ligand breaks down only by the one or two routes that a rough search with the learned potential PET-MAD found easiest, and takes H in one order. That choice matters: for one Ru precursor, adding other cycles' carbon fragments cut the growth 7 to 600 times, and the precursor's own deposition thousands of times.", "rates": "Harmonic transition-state theory, on the adsorbates' own modes less a saddle's lowest, with those under 50 cm⁻¹ raised to that, and ideal gases with their full entropy. There's no tunnelling, and equivalent paths count once. Diffusion and a molecule's landing in its adsorbed state are assumed to have no barrier. An atom joins or leaves a solid, with no barrier, as a bare adatom. On a flat face a lone one usually lies well above the solid, so the last ligand may leave more easily at a real step or island. A metal atom can also do so with one of the face's O, as at a kink, and in a further run with one halogen. Either can give etching, which may or may not be real. Where DFT's layers of a compound film's own elements, or of Al or Zn, gather into islands, atoms also pass straight between those and the solids, which can speed etching as well as growth, though a step's values are a lone adatom's. Other atoms first have to leave theirs.", "simulation": "Our own mean-field rate equations, with 15 sites a nm² and nothing fitted to measurements, ran from the clean face for up to 100 cycles. Residues can go on building up for thousands, so even a growth that isn't marked as still changing may later fall, or stop. By-products never return, one with a metal, Si or B but no C or H leaves no faster than its vapour pressure in that functional allows (where it isn't also a reactant, and the calculated solids and 100 Pa of O2 can make it up; RPBE's is often many powers of ten above the others', and can give false etching), and the face keeps its structure. In a cycle, residues stay on top and block the face, and a solid that their chemical potentials favour is only noted. The precursor was also run by itself, on the steps that all its cycles on this face share, and once more with its metal's carbides, nitrides, oxides and phosphides free to grow and one atomic layer of the film within reach. Any carbon of its own can also become graphite, with no barrier, in a third such run, and in no other. In those three its own O, and its N except on a nitride, are crowded as its other fragments are. No other solid has a surface of its own, so the model can miss the growth of an oxide that ends a real window. The cycles ended sooner only where they repeated exactly, or were very slow to integrate. Any others are marked as still changing if their deposit varied by over 5% plus 0.005 atoms a nm² in the last 30, unless they swing. A swing's mean can depend on the time steps. Bare foreign adatoms that are under 1e-20 a site name no solid, unless the face also holds islands of them, or bare carbon chains.", "crowding": "A fragment's binding weakens as in DFT's layers of it, or of one with the same two or more atoms other than H, and steeply beyond the densest, which a small cell can make too sharp for a large ligand. Any other, and NH3, is raised by the layer's spreading pressure times its van der Waals footprint, and if it's volatile by at most its binding. Any attraction in DFT's layers is left out, unless single atoms gather into islands. A gas with a calculated vapour pressure counts as volatile above 1e-4 Pa, a sharp switch that can itself start or stop the growth. Only this cycle's own layers lend their curves, so another cycle on this face may crowd the same fragment differently. A molecule that may lie on top of the layer takes almost no room, so one that evaporates slowly can pile up past a layer. A metal complex's saddle is raised as its reactants are, and any other by the mean of its two sides. There are no hydrogen bonds between unlike species, so NH3 and H2O are hindered too much. In 5678 of our rev-vdW-DF2 calculations of a fragment or a saddle in a layer of another, made after this rule was chosen, the mean rise was 0.52 eV, and 0.80 eV by this rule, whose mean error was 0.50 eV (77% of the rises' mean size). 40% of those layers were of O, CO, Cl or F, and 75% on pure metals. A full layer can jam, since a step's products need their whole size in it, which can give a false lack of growth. Growth can be very sensitive to those sizes: making one residue 7% smaller cut one cycle's a hundredfold, and giving fragments that differ only in H their own sizes, in place of one, moved some onsets by over 200 K, in several functionals alike. The model also assumes that H crowds only H, that bare metal atoms crowd only each other, that a co-reactant's own O, N, halogen, Si, B, Al or Zn species crowd only each other (but for O beside a halide or oxide precursor), and that all the rest crowd each other. In DFT's layers those groups do crowd each other. The assumption stands in for a real layer's defects and for reactions on top of it, so the groups' amounts can add up to more than a real face holds. One further run has a single group. Where a layer was calculated in two cells, and its lone fragment binds more strongly in the wider one than in the narrower, that gain is left out, as is any smaller repulsion."}, "checks_against_measurements": ["This model missed our pass mark against published processes (70% of each outcome right, and temperatures within 50 K, better than guessing their median and 75% in order). So did an earlier version, whose cases guided its changes. It ran at its own doses, on flat faces, and is fitted to no case, but wasn't built blind to any. Growth counted, self-limited or not, at any temperature that the paper tried, unless one foreign solid stayed favoured. The figures are rev-vdW-DF2's. Its new cases are too few for a pass. Of 6 processes that grew the metal, it grew it in 3, but all of those are just old cases with one more dose. In 6 that grew an oxide or a nitride, it grew no metal, but nothing else either. For 7 precursors, its temperatures of decomposition were a mean 219 K from the published ones (42% of the absolute temperature; +162 K with its sign), or 120 K (23%; +40 K) if their carbon can become graphite, against 85 K for guessing their median. Many of the published ones are only upper bounds, and one is disputed. On the old cases, which are no test of the changes, it grew the metal in 19 of the 24 that did (RPBE in 4, and rev-vdW-DF2 in 2 if every adsorbate crowds every other), and wrongly in 3 of the 11 that didn't. It was off by 78 K (16%; +58 K) in 18 lowest reported temperatures of growth, against 47 K for guessing, and by 267 K (50%; +255 K) in 8 of decomposition, or 126 K (24%; +37 K) with graphite, against 86 K. Temperatures outside 50 to 650 °C count as those ends, and without graphite 9 of the 15 precursors didn't decompose below 650 °C. Most of the processes that grew the metal burn the ligands of Ru, Rh or Ir, and none confirms the model's growth from a chloride, or of a silicide or an aluminide.", "The model also missed our pass mark on published processes for Co, Cu, Ni, Pt, W and four nitrides, with no silicide or aluminide among them. They were listed beforehand, but the model was then changed after runs on closely related cycles, and a few weren't calculated. In rev-vdW-DF2 it grew the metal in 13 of 15 that did (7 if every adsorbate crowds every other, and 4 in RPBE), though two of those were only a Cu precursor's own decomposition. The count stayed at 13 until more of nitrogen's steps were added, which made it 14, but that came after these results had been seen, so the gain is no test. It grew the metal in just 2 of 12 more that had been set aside as poorer tests. It grew a conducting nitride in 2 of 10 that did, and only from 450 °C. Of 28 that gave an oxide, another nitride or nothing, it wrongly grew the conductor in 11 (4 with that crowding), and nothing in 14. With O₂ or O₃ as the only co-reactant, all 12 processes of Co, Cu, Ni and W really gave oxides, but it gave the metal in 7. It was off by a mean 122 K (23% of the absolute temperature; +89 K with its sign) in 11 lowest reported temperatures of growth, most of all on the nitrides, against 79 K for guessing their median. In 11 temperatures of decomposition, many only bounds and none on Cu or Ni, it was off by 264 K (51%; +264 K), or 135 K (26%; +84 K) with graphite, against 66 K. Those figures count as 650 °C the 2 that didn't grow below that, and the 7 that didn't decompose (1 with graphite).", "Against the tabulated enthalpies of 26 whole reactions of 12 precursors (halides, carbonyls and RuO₄), for each molecule of precursor, the mean absolute error was 1.57 eV (47% of the mean size) in rev-vdW-DF2, 1.59 (47%) in r²SCAN+rVV10, 1.94 (57%) in optB88-vdW and 1.76 (52%) in RPBE. Every one was too far uphill in every method, so the methods' spread doesn't show this error. VASP repeated three of them in all but RPBE, and was a further 0.05 to 0.36 eV uphill (2% to 13% of the error). In rev-vdW-DF2, 93 differences between them of over 0.3 eV (5.1 on average) were 15% off, and 95% had the right sign. So rev-vdW-DF2 missed our pass mark (0.5 eV and 15%). For 3 that burn two precursors' ligands, the mean absolute error was 5.53 eV (8.9% of the mean size) in rev-vdW-DF2, 4.46 (7.1%) in r²SCAN+rVV10, 5.67 (9.1%) in optB88-vdW and 4.88 (7.8%) in RPBE. So rev-vdW-DF2 missed our pass mark (the same).", "Against 15 barriers of small molecules on Ru, Rh, Ir and NiAl, derived from measurements (three are those of functionals that match molecular beams, one of them RPBE), the mean absolute error was 0.41 eV (46% of the mean size) in rev-vdW-DF2, 0.50 (55%) in r²SCAN+rVV10, 0.35 (39%) in optB88-vdW and 0.16 (18%) in RPBE. On average rev-vdW-DF2 put the 7 from the gas 0.56 eV (77%) too low, the 5 splittings on the surface 0.29 eV (31%) too low and the 3 recombinations 0.28 eV (22%) too high. In rev-vdW-DF2, 29 differences between them of over 0.2 eV (0.87 on average) were 58% off, and 86% had the right sign. So rev-vdW-DF2 missed our pass mark (0.2 eV and 25%, with differences under 50% off and 85% right in sign). RPBE met it. Trends between faces are barely tested. No measured case had a halogen, a precursor or a large ligand, or was on Mo or a silicide.", "Against 9 binding energies of H, O and small molecules on Ru, Rh and Ir, derived from measurements, the mean absolute error was 0.33 eV (29% of the mean size) in rev-vdW-DF2, 0.49 (43%) in r²SCAN+rVV10, 0.33 (29%) in optB88-vdW and 0.29 (25%) in RPBE. In rev-vdW-DF2, all of them were too strong. RPBE's error is mostly that of NH₃ and two alkanes, which it binds too weakly or not at all. In rev-vdW-DF2, 7 differences between them of over 0.2 eV (0.61 on average) were 25% off, and 100% had the right sign. So rev-vdW-DF2 missed our pass mark (0.2 eV and 25%, with differences under 50% off and 85% right in sign). Trends between faces are barely tested. No measured case had a halogen, a precursor or a large ligand, or was on Mo or a compound."], "this_network": {"fragments": 68, "steps": {"with a saddle": 94, "with no saddle on their lowest proposed path": 3, "with an estimated top": 4}, "layers": 11}, "how_steps_are_given": "Each functional's list is the reaction energy and the barrier (electronic, in eV), and log10 of the rate constant per second at 200, 300 and 400 °C. All are for the bare face, and count from reactants that lie apart, so crowding changes them. A rate is the constant times each reactant's coverage, and a landing's is for one site at its dose's pressure. The bonds and the prefactor are rev-vdW-DF2's, and the prefactor goes with the electronic barrier at 300 °C. The lists of fastest steps rank only scissions, chosen transfers and desorption, and not additions or most other reverse steps, which may be faster.", "cycle": {"simulation": "rev-vdW-DF2's at 325 °C", "outcome": "self-limited growth", "its last cycle's balance for each Ru atom, to two figures, without traces but with side reactions, which an endless supply of gas can make huge": "Ru(acac)2(CO)2(g) + 11 H2O(g) → Ru(s) + 5.3 CO2(g) + 6.7 CO(g) + 18 H2(g)", "route": "One closed route along that cycle's net flows, for one unit of Ru. Others run beside it, so its net reaction needn't be the balance.", "net": {"reaction": "Ru(acac)2(CO)2(g) + 6 H2O(g) → Ru(s) + 12 CO(g) + 13 H2(g)", "electronic energy, and free energy at 200, 300 and 400 °C with each gas at 1 bar, in eV": {"rev-vdW-DF2": [18.61, 3.61, 1.15, -1.32], "r²SCAN+rVV10": [20.65, 5.65, 3.19, 0.71], "optB88-vdW": [17.8, 2.8, 0.34, -2.14], "RPBE": [16.16, 1.16, -1.3, -3.77]}, "agreement": "The functionals disagree on the sign at 300 °C, where they differ by up to 4.49 eV, or 300% of its mean size.", "by_other_methods": {"about": "Enthalpy at 298 K, partly from measurement. The gases and the solid's free atoms are in each method, in Gaussians, with rev-vdW-DF2's vibrations. The atoms condense by their elements' measured enthalpies of sublimation (CRC Handbook, 2000), and a compound forms from its elements in rev-vdW-DF2. It has no spin–orbit coupling, whose lowering of a heavy atom would put deposition further downhill. No rate or simulation uses it. Against the tabulated enthalpies of 12 reductions of gaseous halides and oxides by H₂, the mean absolute error was 0.46 eV (20% of the mean size) in ωB97M-V, 0.55 (23%) in ωB97M(2) and 0.35 (15%) in CCSD(T). So ωB97M-V missed our pass mark (0.5 eV and 15%). On the 26 reactions by which the slabs' methods were checked, the mean absolute error was 0.72 eV (21% of the mean size) in ωB97M-V, 0.85 (25%) in ωB97M(2) and 0.32 (9.4%) in CCSD(T). On the 3 that burn ligands, the mean absolute error was 1.68 eV (2.7% of the mean size) in ωB97M-V, 1.68 (2.7%) in ωB97M(2) and 0.32 (2.1%) in CCSD(T) (on the 1 that gave a value). No scored case had Rh or Ir.", "enthalpy_at_25_°C_eV": {"CCSD(T)": 12.43, "ωB97M-V": 12.82, "ωB97M(2)": 13.1}}}, "doses": [{"dose": "Ru(acac)2(CO)2", "sum": "Ru(acac)2(CO)2(g) + 6 O* → Ru(s) + 12 CO(g) + 7 H2(g)", "steps": [{"step": "Ru(acac)2(CO)2(g) → Ru(acac)2(CO)2*", "rev-vdW-DF2": [-4.57, 0.0, 3.6, 3.6, 3.6], "r²SCAN+rVV10": [-5.49, 0.0, 3.6, 3.6, 3.6], "optB88-vdW": [-4.29, 0.0, 3.6, 3.6, 3.6], "RPBE": [-0.22, 0.0, -1.7, -2.4, -2.8]}, {"step": "Ru(acac)2(CO)2* → Ru(CH3C(O)CHC(CH2)O)(acac)(CO)2* + H*", "rev-vdW-DF2": [-0.89, 0.1, 12.3, 12.3, 12.4], "r²SCAN+rVV10": [-0.92, 0.11, 12.1, 12.2, 12.3], "optB88-vdW": [-0.88, 0.13, 11.9, 12.0, 12.1], "RPBE": [-1.42, 0.16, 11.6, 11.8, 11.9], "bonds_at_the_saddle": "C–H 1.45 Å", "log10_prefactor": 13.2}, {"step": "Ru(CH3C(O)CHC(CH2)O)(acac)(CO)2* → Ru(acac)(CO)2* + CH3C(O)CHC(CH2)O*", "rev-vdW-DF2": [-0.96, 0.51, 6.6, 7.5, 8.1], "r²SCAN+rVV10": [-0.94, 0.49, 6.8, 7.6, 8.2], "optB88-vdW": [-0.89, 0.54, 6.2, 7.1, 7.8], "RPBE": [-0.71, 1.13, 0.0, 2.0, 3.4], "bonds_at_the_saddle": "Ru–O 2.64 Å", "log10_prefactor": 11.9}, {"step": "Ru(acac)(CO)2* → Ru(acac)(CO)* + CO*", "note": "Its top isn't a converged saddle, but is held where a learned potential's was.", "rev-vdW-DF2": [-0.48, 0.05, 12.3, 12.4, 12.5], "r²SCAN+rVV10": [-0.54, 0.05, 12.3, 12.4, 12.4], "optB88-vdW": [-0.27, 0.06, 12.1, 12.3, 12.3], "RPBE": [-0.16, 0.03, 12.5, 12.6, 12.6], "log10_prefactor": 12.8}, {"step": "Ru(acac)(CO)* → Ru(acac)* + CO*", "rev-vdW-DF2": [0.08, 0.5, 7.9, 8.8, 9.5], "r²SCAN+rVV10": [0.18, 0.57, 7.1, 8.2, 8.9], "optB88-vdW": [0.0, 0.46, 8.3, 9.1, 9.7], "RPBE": [-0.01, 0.43, 8.6, 9.4, 10.0], "bonds_at_the_saddle": "Ru–O 2.93 Å", "log10_prefactor": 13.2}, {"step": "Ru(acac)* → Ru(CH3C(O)CHC(CH2)O)* + H*", "rev-vdW-DF2": [-0.56, 0.2, 11.9, 12.1, 12.2], "r²SCAN+rVV10": [-0.67, 0.14, 12.6, 12.7, 12.7], "optB88-vdW": [-0.4, 0.34, 10.5, 10.9, 11.2], "RPBE": [-0.41, 0.31, 10.8, 11.1, 11.4], "bonds_at_the_saddle": "C–H 1.49 Å", "log10_prefactor": 13.9}, {"step": "Ru(CH3C(O)CHC(CH2)O)* → Ru* + CH3C(O)CHC(CH2)O*", "rev-vdW-DF2": [-0.29, 0.74, 5.7, 7.0, 7.9], "r²SCAN+rVV10": [-0.27, 0.74, 5.7, 7.0, 7.9], "optB88-vdW": [-0.32, 0.74, 5.8, 7.1, 8.0], "RPBE": [-0.18, 0.8, 5.1, 6.5, 7.5], "bonds_at_the_saddle": "Ru–O 2.81 Å", "log10_prefactor": 13.5}, {"step": "CH3C(O)CHC(CH2)O* → CH2C(O)CHC(CH2)O* + H*", "times": "2", "rev-vdW-DF2": [-0.51, 0.26, 11.1, 11.4, 11.6], "r²SCAN+rVV10": [-0.65, 0.2, 11.8, 12.0, 12.1], "optB88-vdW": [-0.42, 0.36, 10.1, 10.6, 10.9], "RPBE": [-0.29, 0.44, 9.2, 9.8, 10.3], "bonds_at_the_saddle": "C–H 1.43 Å", "log10_prefactor": 13.7}, {"step": "CH2C(O)CHC(CH2)O* → CH2C(O)CHC(CH)O* + H*", "times": "2", "rev-vdW-DF2": [0.13, 0.85, 5.8, 7.1, 8.1], "r²SCAN+rVV10": [0.07, 0.87, 5.7, 7.0, 8.0], "optB88-vdW": [0.28, 0.98, 4.5, 6.0, 7.1], "RPBE": [0.34, 1.03, 3.9, 5.5, 6.7], "bonds_at_the_saddle": "C–H 1.60 Å", "log10_prefactor": 14.6}, {"step": "CH2C(O)CHC(CH)O* → CH2C(O)CHC(C)O* + H*", "times": "2", "rev-vdW-DF2": [-0.41, 0.46, 9.4, 10.2, 10.7], "r²SCAN+rVV10": [-0.53, 0.46, 9.4, 10.1, 10.6], "optB88-vdW": [-0.31, 0.49, 9.1, 9.9, 10.4], "RPBE": [-0.37, 0.21, 12.1, 12.3, 12.5], "bonds_at_the_saddle": "C–H 1.53 Å", "log10_prefactor": 14.2}, {"step": "CH2C(O)CHC(C)O* → CH2C(CH)O* + CCO*", "times": "2", "rev-vdW-DF2": [0.07, 1.1, 3.1, 5.1, 6.5], "r²SCAN+rVV10": [0.18, 1.29, 1.1, 3.4, 5.1], "optB88-vdW": [-0.02, 1.06, 3.5, 5.4, 6.8], "RPBE": [-0.39, 0.83, 6.0, 7.5, 8.6], "bonds_at_the_saddle": "C–C 2.11 Å", "log10_prefactor": 14.8}, {"step": "CH2C(CH)O* → CH2C(C)O* + H*", "times": "2", "rev-vdW-DF2": [-0.49, 0.4, 10.2, 10.8, 11.2], "r²SCAN+rVV10": [-0.64, 0.34, 10.8, 11.3, 11.6], "optB88-vdW": [-0.34, 0.51, 9.0, 9.8, 10.3], "RPBE": [-0.38, 0.38, 10.4, 11.0, 11.4], "bonds_at_the_saddle": "C–H 1.48 Å", "log10_prefactor": 14.3}, {"step": "CH2C(C)O* → CCO* + CH2*", "times": "2", "rev-vdW-DF2": [-0.26, 0.67, 7.8, 9.0, 9.8], "r²SCAN+rVV10": [-0.2, 0.8, 6.5, 7.8, 8.8], "optB88-vdW": [-0.26, 0.69, 7.6, 8.8, 9.6], "RPBE": [-0.56, 0.44, 10.3, 11.0, 11.5], "bonds_at_the_saddle": "C–C 1.96 Å", "log10_prefactor": 14.9}, {"step": "CH2* → CH* + H*", "times": "2", "rev-vdW-DF2": [-0.92, 0.11, 12.5, 12.6, 12.7], "r²SCAN+rVV10": [-1.02, 0.1, 12.6, 12.7, 12.8], "optB88-vdW": [-0.86, 0.16, 12.0, 12.2, 12.3], "RPBE": [-0.84, 0.17, 11.9, 12.1, 12.2], "bonds_at_the_saddle": "C–H 1.45 Å", "log10_prefactor": 13.6}, {"step": "Ru* → Ru(s)", "reaction_energy_eV": {"rev-vdW-DF2": -0.82, "r²SCAN+rVV10": -0.86, "optB88-vdW": -0.75, "RPBE": -0.7}}, {"step": "CCO* → CO* + C*", "times": "10", "rev-vdW-DF2": [-0.98, 0.49, 8.1, 8.9, 9.5], "r²SCAN+rVV10": [-1.14, 0.44, 8.6, 9.3, 9.8], "optB88-vdW": [-0.84, 0.61, 6.8, 7.8, 8.6], "RPBE": [-0.78, 0.59, 7.0, 8.0, 8.7], "bonds_at_the_saddle": "C–C 1.67 Å", "log10_prefactor": 13.2}, {"step": "CO* → CO(g)", "times": "12", "rev-vdW-DF2": [2.19, 2.19, -6.9, -2.9, -0.2], "r²SCAN+rVV10": [2.37, 2.37, -8.8, -4.5, -1.5], "optB88-vdW": [2.07, 2.07, -5.6, -1.8, 0.7], "RPBE": [1.63, 1.63, -0.9, 2.0, 4.0], "log10_prefactor": 16.3}, {"step": "CH* + C* → CHC*", "times": "6", "rev-vdW-DF2": [1.05, 1.58, -3.8, -0.8, 1.3], "r²SCAN+rVV10": [1.2, 1.72, -5.2, -2.0, 0.2], "optB88-vdW": [0.97, 1.55, -3.5, -0.6, 1.4], "RPBE": [0.96, 1.52, -3.1, -0.3, 1.7], "bonds_at_the_saddle": "C–C 1.92 Å", "log10_prefactor": 13.1}, {"step": "CHC* → C2* + H*", "times": "6", "rev-vdW-DF2": [0.4, 1.44, -0.4, 2.0, 3.7], "r²SCAN+rVV10": [0.31, 1.44, -0.4, 2.0, 3.7], "optB88-vdW": [0.47, 1.51, -1.2, 1.3, 3.1], "RPBE": [0.49, 1.49, -1.0, 1.5, 3.3], "bonds_at_the_saddle": "C–H 1.46 Å", "log10_prefactor": 14.6}, {"step": "C2* + O* → CCO*", "times": "6", "rev-vdW-DF2": [0.18, 1.66, -4.6, -1.5, 0.6], "r²SCAN+rVV10": [0.36, 1.82, -6.3, -2.9, -0.6], "optB88-vdW": [0.07, 1.6, -3.9, -1.0, 1.1], "RPBE": [-0.18, 1.67, -4.7, -1.6, 0.6], "bonds_at_the_saddle": "C–O 1.85 Å", "log10_prefactor": 13.1}, {"step": "C* + H* → CH*", "times": "4", "rev-vdW-DF2": [0.12, 1.02, 2.8, 4.7, 6.0], "r²SCAN+rVV10": [0.23, 1.11, 1.9, 4.0, 5.4], "optB88-vdW": [0.03, 1.03, 2.7, 4.6, 5.9], "RPBE": [0.03, 1.0, 3.0, 4.9, 6.2], "bonds_at_the_saddle": "C–H 1.47 Å", "log10_prefactor": 13.7}, {"step": "2 H* → H2*, with no saddle by assumption", "times": "7", "note": "Many starts of H2* fell apart as they relaxed on the learned potential PET-MAD, so the simulation lets it split and rejoin with no saddle, beside any path that has one. DFT didn't test that.", "reaction_energy_eV": {"rev-vdW-DF2": 0.81, "r²SCAN+rVV10": 0.92, "optB88-vdW": 0.74, "RPBE": 0.74}}, {"step": "H2* → H2(g)", "times": "7", "rev-vdW-DF2": [0.53, 0.53, 9.0, 9.9, 10.5], "r²SCAN+rVV10": [0.68, 0.68, 7.4, 8.6, 9.4], "optB88-vdW": [0.47, 0.47, 9.6, 10.4, 10.9], "RPBE": [0.32, 0.32, 11.3, 11.8, 12.1], "log10_prefactor": 14.6}]}, {"dose": "H2O", "sum": "6 H2O(g) → 6 H2(g) + 6 O*", "steps": [{"step": "H2O(g) → H2O*", "times": "6", "rev-vdW-DF2": [-0.65, 0.0, 5.3, 5.2, 5.2], "r²SCAN+rVV10": [-0.78, 0.0, 5.3, 5.2, 5.2], "optB88-vdW": [-0.66, 0.0, 5.3, 5.2, 5.2], "RPBE": [-0.26, 0.0, 5.3, 5.2, 5.1]}, {"step": "H2* → H2(g)", "times": "6", "values": "as above"}, {"step": "H2O* + O* → 2 OH*", "times": "6", "rev-vdW-DF2": [-0.23, 0.38, 8.0, 8.6, 9.0], "r²SCAN+rVV10": [-0.36, 0.35, 8.3, 8.8, 9.2], "optB88-vdW": [-0.21, 0.35, 8.3, 8.8, 9.2], "RPBE": [0.07, 0.53, 6.4, 7.3, 7.9], "bonds_at_the_saddle": "O–H 1.05 Å, H–O 1.48 Å", "log10_prefactor": 11.9}, {"step": "OH* → H* + O*", "times": "12", "rev-vdW-DF2": [-0.59, 0.73, 6.9, 7.9, 8.7], "r²SCAN+rVV10": [-0.61, 0.83, 5.9, 7.1, 8.0], "optB88-vdW": [-0.55, 0.77, 6.4, 7.6, 8.4], "RPBE": [-0.6, 0.74, 6.8, 7.8, 8.6], "bonds_at_the_saddle": "O–H 1.35 Å", "log10_prefactor": 14.4}, {"step": "2 H* → H2*, with no saddle by assumption", "times": "6", "values": "as above"}]}]}, "competing_reactions": {"fastest_steps_of_each_reactant_and_ligand": {"Ru(acac)2(CO)2*": [{"step": "Ru(acac)2(CO)2* → Ru(CH3C(O)CHC(CH2)O)(acac)(CO)2* + H*", "values": "as above"}, {"step": "Ru(acac)2(CO)2* → Ru(acac)2(CO)* + CO*", "rev-vdW-DF2": [-0.97, 0.15, 11.3, 11.7, 12.0], "r²SCAN+rVV10": [-0.94, 0.17, 11.0, 11.5, 11.8], "optB88-vdW": [-0.93, 0.08, 12.1, 12.3, 12.5], "RPBE": [-1.01, 0.06, 12.2, 12.4, 12.6], "bonds_at_the_saddle": "Ru–C 2.79 Å", "log10_prefactor": 13.0}, {"step": "Ru(acac)2(CO)2* → Ru(acac)(CO)2* + acac*", "rev-vdW-DF2": [-1.28, 0.17, 10.9, 11.3, 11.5], "r²SCAN+rVV10": [-1.23, 0.25, 10.1, 10.6, 10.9], "optB88-vdW": [-1.22, 0.15, 11.2, 11.5, 11.7], "RPBE": [-1.61, 0.06, 12.1, 12.2, 12.3], "bonds_at_the_saddle": "Ru–O 2.54 Å", "log10_prefactor": 12.8}, {"step": "Ru(acac)2(CO)2* → Ru(acac)2(CO)2(g)", "rev-vdW-DF2": [4.57, 4.57, -27.9, -19.1, -13.0], "r²SCAN+rVV10": [5.49, 5.49, -37.8, -27.3, -19.9], "optB88-vdW": [4.29, 4.29, -25.0, -16.7, -11.0], "RPBE": [0.22, 0.22, 13.0, 13.1, 13.1], "log10_prefactor": 21.0}], "H2O*": [{"step": "H2O* → H2O(g)", "rev-vdW-DF2": [0.65, 0.65, 8.6, 9.6, 10.3], "r²SCAN+rVV10": [0.78, 0.78, 7.3, 8.5, 9.4], "optB88-vdW": [0.66, 0.66, 8.5, 9.6, 10.2], "RPBE": [0.26, 0.26, 12.8, 13.1, 13.1], "log10_prefactor": 15.4}, {"step": "H2O* + O* → 2 OH*", "values": "as above"}, {"step": "H2O* → OH* + H*", "rev-vdW-DF2": [-0.82, 0.63, 7.2, 8.0, 8.6], "r²SCAN+rVV10": [-0.97, 0.66, 6.9, 7.8, 8.4], "optB88-vdW": [-0.76, 0.68, 6.7, 7.6, 8.3], "RPBE": [-0.52, 0.87, 4.7, 5.9, 6.8], "bonds_at_the_saddle": "O–H 1.27 Å", "log10_prefactor": 13.6}], "acac*": [{"step": "acac* → CH3C(O)CHC(CH2)O* + H*", "rev-vdW-DF2": [-0.56, 0.14, 12.3, 12.4, 12.5], "r²SCAN+rVV10": [-0.64, 0.14, 12.3, 12.4, 12.5], "optB88-vdW": [-0.55, 0.17, 11.9, 12.1, 12.3], "RPBE": [-0.52, 0.17, 12.0, 12.2, 12.3], "bonds_at_the_saddle": "C–H 1.50 Å", "log10_prefactor": 13.7}, {"step": "acac* + H2O* → Hacac* + OH*", "rev-vdW-DF2": [0.05, 0.56, 5.9, 6.9, 7.7], "r²SCAN+rVV10": [0.05, 0.63, 5.2, 6.4, 7.2], "optB88-vdW": [0.02, 0.47, 6.9, 7.8, 8.4], "RPBE": [0.2, 0.6, 5.6, 6.6, 7.4], "bonds_at_the_saddle": "O–H 1.52 Å, O–H 1.03 Å", "log10_prefactor": 11.9}], "CO*": [{"step": "CO* → C* + O*", "rev-vdW-DF2": [-0.78, 1.51, -3.3, -0.5, 1.4], "r²SCAN+rVV10": [-0.95, 1.5, -3.2, -0.5, 1.4], "optB88-vdW": [-0.69, 1.59, -4.1, -1.3, 0.8], "RPBE": [-0.52, 1.73, -5.6, -2.5, -0.3], "bonds_at_the_saddle": "C–O 1.76 Å", "log10_prefactor": 12.7}, {"step": "CO* → CO(g)", "values": "as above"}]}, "the_precursor_alone": {"about": "One dose and purge of the precursor on the clean face at 400 °C, in rev-vdW-DF2's simulation.", "gases_given_off_less_taken_up_per_nm2": {"H2(g)": 16, "CO(g)": 15, "Ru(acac)2(CO)2(g)": -2.6, "CO2(g)": 0.17}, "left_on_each_nm2": {"CHCC*": 4.9, "C2*": 0.35, "C*": 0.14}, "one_of_its_routes": "Ru(acac)2(CO)2(g) → Ru(s) + 2 CHCC* + 6 CO(g) + 6 H2(g)", "steps": [{"step": "Ru(acac)2(CO)2(g) → Ru(acac)2(CO)2*", "values": "as above"}, {"step": "Ru(acac)2(CO)2* → Ru(CH3C(O)CHC(CH2)O)(acac)(CO)2* + H*", "values": "as above"}, {"step": "Ru(CH3C(O)CHC(CH2)O)(acac)(CO)2* → Ru(acac)(CO)2* + CH3C(O)CHC(CH2)O*", "values": "as above"}, {"step": "Ru(acac)(CO)2* → Ru(acac)(CO)* + CO*", "values": "as above"}, {"step": "Ru(acac)(CO)* → Ru(acac)* + CO*", "values": "as above"}, {"step": "Ru(acac)* → Ru(CH3C(O)CHC(CH2)O)* + H*", "values": "as above"}, {"step": "Ru(CH3C(O)CHC(CH2)O)* → Ru* + CH3C(O)CHC(CH2)O*", "values": "as above"}, {"step": "CH3C(O)CHC(CH2)O* → CH2C(O)CHC(CH2)O* + H*", "times": "2", "values": "as above"}, {"step": "CH2C(O)CHC(CH2)O* → CH2C(O)CHC(CH)O* + H*", "times": "2", "values": "as above"}, {"step": "CH2C(O)CHC(CH)O* → CH2C(O)CHC(C)O* + H*", "times": "2", "values": "as above"}, {"step": "CH2C(O)CHC(C)O* → CH2C(CH)O* + CCO*", "times": "2", "values": "as above"}, {"step": "CH2C(CH)O* → CH2C(C)O* + H*", "times": "2", "values": "as above"}, {"step": "CH2C(C)O* → CCO* + CH2*", "times": "2", "values": "as above"}, {"step": "CCO* → CO* + C*", "times": "4", "values": "as above"}, {"step": "CO* → CO(g)", "times": "6", "values": "as above"}, {"step": "CH2* → CH* + H*", "times": "2", "values": "as above"}, {"step": "CH* + C* → CHC*", "times": "2", "values": "as above"}, {"step": "CHC* + C* → CHCC*", "times": "2", "rev-vdW-DF2": [0.85, 1.76, -5.8, -2.5, -0.2], "r²SCAN+rVV10": [0.99, 1.86, -6.8, -3.3, -0.9], "optB88-vdW": [0.73, 1.76, -5.8, -2.5, -0.2], "RPBE": [0.79, 1.75, -5.6, -2.3, -0.1], "bonds_at_the_saddle": "C–C 1.82 Å", "log10_prefactor": 13.0}, {"step": "2 H* → H2*, with no saddle by assumption", "times": "6", "values": "as above"}, {"step": "H2* → H2(g)", "times": "6", "values": "as above"}, {"step": "Ru* → Ru(s)", "values": "as above"}]}, "by_thermodynamics": {"about": "Each reactant's most favourable overall reaction by itself or with the film, whatever its rate, among the calculated solids and this network's gases, by rev-vdW-DF2's free energy at 300 °C.", "Ru(acac)2(CO)2": {"reaction": "Ru(acac)2(CO)2(g) → Ru(s) + 11/2 C(s) + 3 CO2(g) + 7/2 CH4(g)", "electronic energy, and free energy at 200, 300 and 400 °C with each gas at 1 bar, in eV": {"rev-vdW-DF2": [-3.04, -6.67, -7.35, -8.02], "r²SCAN+rVV10": [-2.85, -6.47, -7.16, -7.82], "optB88-vdW": [-2.87, -6.49, -7.18, -7.85], "RPBE": [-3.36, -6.99, -7.67, -8.34]}, "agreement": "The functionals agree on the sign at 300 °C, where they differ by up to 0.51 eV, or 7% of its mean size."}, "H2O": "none"}, "decomposition_in_the_gas": {"method": "Single points in Gaussian bases in our DFT code, on PBE0-D3(BJ) structures, for the single steps that a search with the learned potential OrbMol-v2 found likeliest. Saddles have transition-state theory's rates, and bonds that break without one a ceiling, from rejoining at every collision. The rates are for 10 Pa of the vapour in 100 Pa of N2, and are forward ones alone, so less is lost where the products rejoin. Surfaces, chains and routes of several steps aren't counted, and can be far faster. Against 5 measured rates of silanes' and aluminium alkyls' eliminations at high pressure, the rates were off by a mean factor of 18.1 in ωB97M-V, 19.8 in PBE0-D3(BJ) and 86.0 in r²SCAN-D4. As free-energy barriers, in ωB97M-V, 8 differences between them of over 0.2 eV (0.68 on average) were 29% off, and 100% had the right sign. So ωB97M-V missed our pass mark (tenfold, with differences under 50% off and 85% right in sign). No transition metal's rate was checked, nor the slowing at low pressure. These rates aren't in the simulation.", "Ru(acac)2(CO)2": {"fastest_at_400_°C": "Ru(acac)2(CO)2 → Ru(acac)2(CO) + CO", "log10 of a ceiling on the calculated channels' forward rate per second at 200, 300 and 400 °C": {"ωB97M-V": [0.8, 3.8, 5.8], "PBE0-D3(BJ)": [-1.2, 2.2, 4.5], "r²SCAN-D4": [-3.8, 0.0, 2.6], "ωB97M(2)": [-1.1, 2.2, 4.6], "CCSD(T)": [-0.4, 2.8, 5.1]}}, "H2O": {"fastest_at_400_°C": "H2O → OH + H", "log10 of a ceiling on the calculated channels' forward rate per second at 200, 300 and 400 °C": {"ωB97M-V": [-45.4, -36.0, -29.4], "PBE0-D3(BJ)": [-44.1, -35.0, -28.5], "r²SCAN-D4": [-44.1, -34.9, -28.5], "ωB97M(2)": [-45.7, -36.3, -29.6], "CCSD(T)": [-45.7, -36.3, -29.6]}}}}, "simulated_growth": {"about": "Simulated every 25 °C. Growth is the metal's atoms a nm² in the last cycle, and counts from 0.15. It's unlimited, as in chemical vapour deposition, if it's over 30 or if a dose of the precursor by itself still deposits over a quarter as much after 200 to 1,900 s of it, on the shared steps, which lack any traps or routes that this cycle's add. That deposit may then still be changing, by tenfold or more. What one reactant deposits otherwise is named at about that share, and etching is a net loss of the metal. Such rates assume an endless supply of gas. Self-limited growth needn't be saturated, since the cycle may clear the residues that stop a reactant by itself. A window is where growth is self-limited, the metal's share of the deposit is within 9 at.% of the film's, the precursor doesn't go on depositing with its residues, and no foreign solid is named. One is named only if it's favoured at the end of every dose (in unlimited growth, of the precursor's), among the elements and the incomplete set of compounds, nearly all binary, that were calculated. The face also has to hold over one atom a nm² of each of its foreign elements, even if only in whole ligands, so a solid may be favoured within a window too. Of several, the one that gains most for each of its atoms is named, though another may be more stable. Where the cycles swing, and no solid passes that test in all of them, one that passes it in over half of them is named. All four functionals put every checked deposition from a halide, a carbonyl or RuO4 too far uphill, by about half of its enthalpy's mean size, so a lack of growth, or etching, may be false even where they agree.", "doubt": "As the precursor lands, a ligand already lets go of much of its hold on the metal, so its binding includes that, and its first barriers aren't those of the whole molecule. Whether a search finds such a form is partly chance, and can make similar precursors' binding differ by over 2 eV. The precursor's carbon has no sink in the model's main runs, so any that stays shuts the face, and limits the growth by assumption. A lack of deposition by the precursor alone, or a window's upper end, is therefore no sign that it's stable. In the other limit, if its carbon can also become graphite with no barrier, which may be too easy, the precursor alone first goes on depositing at 150 °C in rev-vdW-DF2. Only bare C atoms and chains become graphite, so any other fragments can jam the face, and delay that by over 100 K. Whether rev-vdW-DF2 has a window rests on which adsorbates are assumed to crowd each other.", "rev-vdW-DF2": {"outcomes": {"50 to 175 °C": "no growth of Ru, with solid C favoured", "200 to 225 °C": "self-limited growth, with solid C favoured", "250 to 650 °C": "self-limited growth"}, "°C": [100, 150, 200, 250, 300, 350, 400], "Ru in a cycle": [0, 0.0085, 0.17, 1.5, 3.0, 3.4, 3.7], "Ru from the precursor alone, with no sink for its carbon": [0, 0, 0.011, 0, 0, 0, 0], "Ru from the precursor alone, if its residues can form solids, and its carbon graphite, with no barrier": [0.0051, 1.1, 3.8, 66, 1000, 5700, 28000], "C left in broken ligands by its first dose": [14, 19, 19, 17, 16, 16, 16], "at_175_°C_where_the_cycles_give_no_growth": {"left_on_each_nm2": {"O*": 9.6, "CHCC*": 5.1, "H*": 0.38, "C*": 0.12}, "most_limiting_step": "CH* + O* → HCO*, in the dose and purge of H2O. Its barrier on the bare face is 1.90 eV. Made ten times faster both ways, it raises the growth a few cycles later from 0.039 to 0.12, the most of 24 tried that pile up no residue. Over the last 20 of 200 more cycles the mean growth is 0.16 with that haste, and 0.039 without."}}, "r²SCAN+rVV10": {"outcomes": {"50 to 200 °C": "no growth of Ru, with solid C favoured", "225 to 250 °C": "self-limited growth, with solid C favoured", "275 to 650 °C": "self-limited growth"}, "°C": [100, 150, 200, 250, 300, 350, 400], "Ru in a cycle": [0, 0, 0.047, 1.1, 2.4, 3.2, 3.5], "Ru from the precursor alone, with no sink for its carbon": [0, 0, 0, 0, 0, 0, 0], "Ru from the precursor alone, if its residues can form solids, and its carbon graphite, with no barrier": [0, 0.086, 2.6, 11, 190, 2000, 11000], "C left in broken ligands by its first dose": [13, 19, 19, 18, 15, 16, 16], "at_200_°C_where_the_cycles_give_no_growth": {"left_on_each_nm2": {"O*": 9.6, "CHCC*": 5.0, "H*": 2.7, "C*": 0.18}, "most_limiting_step": "CH* + O* → HCO*, in the dose and purge of H2O. Its barrier on the bare face is 2.04 eV. Made ten times faster both ways, it raises the growth a few cycles later from 0.047 to 0.17, the most of 28 tried that pile up no residue. Over the last 20 of 200 more cycles the mean growth is 0.24 with that haste, and 0.047 without."}}, "optB88-vdW": {"outcomes": {"50 to 125 °C": "no growth of Ru, with solid C favoured", "150 to 200 °C": "self-limited growth, with solid C favoured", "225 to 650 °C": "self-limited growth"}, "°C": [100, 150, 200, 250, 300, 350, 400], "Ru in a cycle": [0, 0.19, 0.6, 1.8, 3.0, 3.2, 3.7], "Ru from the precursor alone, with no sink for its carbon": [0, 0, 0.011, 0, 0, 0, 0], "Ru from the precursor alone, if its residues can form solids, and its carbon graphite, with no barrier": [0.0068, 1.5, 2.7, 20, 570, 2400, 12000], "still_changing_in_the_last_cycle": "150 °C", "C left in broken ligands by its first dose": [13, 18, 19, 16, 16, 16, 16], "at_125_°C_where_the_cycles_give_no_growth": {"left_on_each_nm2": {"O*": 9.1, "CHCC*": 2.4, "CCO*": 2.2, "CH*": 2.0}, "most_limiting_step": "CH* + O* → HCO*, in the dose and purge of H2O. Its barrier on the bare face is 1.81 eV. Made ten times faster both ways, it raises the growth a few cycles later from 0.1 to 0.32, the most of 21 tried that pile up no residue. Over the last 20 of 200 more cycles the mean growth is 0.31 with that haste, and 0.098 without."}}, "RPBE": {"outcomes": {"50 °C": "no growth of Ru, with solid C favoured", "75 to 650 °C": "no growth of Ru"}, "°C": [100, 150, 200, 250, 300, 350, 400], "Ru in a cycle": [0, 0, 0, 0, 0.0066, 0.02, 0.016], "Ru from the precursor alone, with no sink for its carbon": [0, 0, 0, 0, 0, 0, 0], "Ru from the precursor alone, if its residues can form solids, and its carbon graphite, with no barrier": [0, 0, 0, 0, 0, 0, 0], "C left in broken ligands by its first dose": [0.86, 0.71, 0.56, 0.35, 0.21, 0.14, 0.094], "at_400_°C_where_the_cycles_give_no_growth": {"left_on_each_nm2": {"O*": 7.9}, "most_limiting_step": "Ru(acac)2(CO)2* → Ru(acac)2(CO)* + CO*, in the dose and purge of Ru(acac)2(CO)2. Its barrier on the bare face is 0.06 eV. Made ten times faster both ways, it raises the growth a few cycles later from 0.016 to 0.035, the most of 28 tried that pile up no residue. Over the last 20 of 200 more cycles the mean growth is 0.035 with that haste, and 0.016 without."}}, "rev-vdW-DF2, if every adsorbate crowds every other": {"50 to 475 °C": "no growth of Ru, with solid C favoured", "500 to 550 °C": "self-limited growth, with solid C favoured", "575 to 650 °C": "no growth of Ru"}}, "one_simulated_cycle": {"about": "Cycle 3 of rev-vdW-DF2's simulation at 325 °C, on each nm². Only the largest amounts are given.", "doses": [{"dose": "Ru(acac)2(CO)2", "gases_given_off_less_taken_up": {"CO(g)": 21, "H2(g)": 20, "Ru(acac)2(CO)2(g)": -3.2, "CO2(g)": 2.9, "H2O(g)": 0.025}, "left_after_its_purge": {"CHCC*": 4.5, "O*": 2.5, "C*": 0.78}}, {"dose": "H2O", "gases_given_off_less_taken_up": {"H2(g)": 38, "H2O(g)": -36, "CO2(g)": 14, "CO(g)": 0.39}, "left_after_its_purge": {"O*": 10}}]}, "simulated_window_up_to_400_°C": {"rev-vdW-DF2": "250 to 400 °C", "r²SCAN+rVV10": "275 to 400 °C", "optB88-vdW": "225 to 400 °C", "RPBE": "none", "agreement": "The functionals disagree on whether there is one.", "rev-vdW-DF2, if every adsorbate crowds every other": "none", "what the precursor's own deposition leaves of each window if its carbon can also become graphite with no barrier": {"rev-vdW-DF2": "none", "r²SCAN+rVV10": "none", "optB88-vdW": "none"}, "caveat": "Within rev-vdW-DF2's window, a long dose of the precursor by itself favours solid C. It might go on decomposing on that solid, which the model can't show, so a real window may end far lower.", "solids_within_a_cycle": "At 325 °C rev-vdW-DF2 favours solid C after Ru(acac)2(CO)2, by 0.63 eV an atom; and RuO2 after H2O, by 0.10 eV an atom. The model keeps such atoms on top, for another dose to remove, so a real film may be less pure, or that solid.", "self-limited growth, without the window's other conditions": {"rev-vdW-DF2": "200 to 400 °C", "r²SCAN+rVV10": "225 to 400 °C", "optB88-vdW": "150 to 400 °C", "RPBE": "none"}}}